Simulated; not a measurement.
{"formula": "C4H11NO2", "space_group": "P2_1/c", "property": "Bader charges", "method": {"name": "r²SCAN+rVV10, with Bader's analysis of the density", "program": "our DFT code", "known_error": "In our tests on over 100 crystals, our DFT code's and VASP's mean charges of an element differed by 0.01 e in the median, and by about 0.3 e at most, in perchlorates, where our DFT code's match a calculation with all the electrons."}, "notes": ["Sites are numbered by element in the order of the structure's list, and are given only where an element's atoms differ by 0.05 e or more.", "A Bader charge is not an oxidation state: in a salt it's usually smaller, and in an alloy it also counts how the atoms share the space.", "Our own script averages the atoms' charges, and gives any maximum of the density on a bond between two like atoms of a non-metal or metalloid to those atoms.", "The remaining notes are on the crystal's structure and ground state.", "In a crystal of molecules, the gap in r²SCAN+rVV10 was typically 35 to 45% narrower than by G₀W₀ in our tests."], "values": {"mean_charges_e": {"C": 0.35, "H": 0.2, "O": -1.22, "N": -1.14}, "charges_of_unlike_sites_e": {"C1": 0.51, "C2": 0.39, "C3": -0.05, "C4": 0.53, "H1": 0.01, "H2": 0.44, "H3": 0.02, "H4": 0.04, "H5": 0.02, "H6": 0.62, "H7": 0.38, "H8": 0.01, "H9": 0.01, "H10": 0.63, "H11": 0.01}, "mean_basin_volumes_Å3": {"C": 7.4, "H": 5.3, "O": 15.6, "N": 14.0}}, "structure": {"cell": {"a": 5.919, "b": 10.5, "c": 10.301, "beta": 123.67}, "sites": [["C", "4e", 0.0326, 0.1416, 0.3712], ["C", "4e", 0.0848, 0.1495, 0.2418], ["C", "4e", 0.1692, 0.6076, 0.4119], ["C", "4e", 0.3296, 0.0683, 0.2811], ["H", "4e", -0.0145, 0.0428, 0.3833], ["H", "4e", -0.0024, 0.1597, 0.7065], ["H", "4e", 0.1448, 0.7009, 0.1627], ["H", "4e", 0.1415, 0.6186, 0.5078], ["H", "4e", 0.2142, 0.5077, 0.4066], ["H", "4e", 0.2117, 0.2013, 0.5918], ["H", "4e", 0.317, 0.191, 0.8295], ["H", "4e", 0.3431, 0.6649, 0.4362], ["H", "4e", 0.3615, 0.079, 0.1861], ["H", "4e", 0.4602, 0.6017, 0.875], ["H", "4e", 0.511, 0.1046, 0.3886], ["O", "4e", 0.263, 0.1871, 0.5127], ["O", "4e", 0.2838, 0.5606, 0.7997], ["N", "4e", 0.1508, 0.2187, 0.725]], "relaxed_in": "r²SCAN+rVV10", "starting_structure": "a measured one from the Crystallography Open Database"}, "ground_state": {"method": "r²SCAN+rVV10", "program": "our DFT code", "energy_above_hull_meV_per_atom": 115, "magnetic_order": "none"}, "notes_on_the_results": {"notes": ["The remaining notes are on the crystal's structure and ground state.", "Its volume ends 7% smaller than in the measured structure from which it began. The calculation leaves out thermal and zero-point expansion."]}, "run_times": {"this_property": ["Our DFT code, r²SCAN+rVV10 single point with Bader charges (72 atoms, 84 k-points): 26 s on 16 vCPUs (AMD EPYC)."]}}